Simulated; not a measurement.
{"formula": "Th3N4", "space_group": "R-3m", "property": "an error bar on a formation energy", "method": {"name": "BEEF-vdW's ensemble, starting from the crystal as relaxed in r²SCAN", "program": "VASP 6.6.1", "settings": {"compare": "elements"}, "run_in": "BEEF-vdW", "as_run": ["Energies in BEEF-vdW, by VASP. Each spread is one standard deviation over its ensemble of functionals, with the structures and densities held.", "The crystal was relaxed again in BEEF-vdW, and its volume grew by 1.2%."], "by_quantity": ["formation energy: BEEF-vdW, with its ensemble's spread"], "in_general": "The crystal, its elements and competing phases are relaxed in BEEF-vdW, which has an ensemble of variants (Wellendorff et al., 2012). All variants are GGAs with the same dispersion, so their spread misses shared errors. Of our 124 nonmagnetic compounds, 65% had a measured enthalpy within one spread. BEEF-vdW's formation enthalpies averaged 0.18 eV per atom too shallow for insulators, 0.12 for carbides, nitrides and borides, and about right for intermetallics. VASP gives the energies, their parts, forces and stresses, and ASE makes the ensemble's members from the parts. Our own scripts step the structures to their minima, take differences between phases, and work out the members' spread and shares."}, "notes": ["Energies in BEEF-vdW, by VASP. Each spread is one standard deviation over its ensemble of functionals, with the structures and densities held.", "It wasn't set against any competing phase."], "structure": {"cell": {"a": 3.874, "c": 27.468}, "sites": [["Th", "3a", 0, 0, 0], ["Th", "6c", 0, 0, 0.2219], ["N", "6c", 0, 0, 0.1325], ["N", "6c", 0, 0, 0.377]], "relaxed_in": "r²SCAN", "starting_structure": "a measured one from the Crystallography Open Database"}, "values": {"formation_energy_in_BEEF-vdW_in_eV_per_atom": -1.587, "spread_of_the_formation_energy_over_BEEF-vdW's_ensemble_in_eV_per_atom": 0.254}, "notes_on_the_results": {"notes": ["The crystal was relaxed again in BEEF-vdW, and its volume grew by 1.2%.", "Formation energy: −1.587 eV per atom, with a spread of 0.254, from fcc Th (space group Fm-3m) and N₂ molecules."], "on_the_method": {"uncertainty_of_the_calculation": {"formation energy": "0.25 eV per atom"}}}, "run_times": {"this_calculation": ["VASP, BEEF-vdW single point, 2 runs (7 atoms): 16 s (49 k-points, light settings) and 85 s (200 k-points) on 16 vCPUs.", "The learned potential PET-OMat, finite-difference Hessian to precondition DFT's relaxation (7 atoms): 11 s on 4 vCPUs (AMD EPYC).", "VASP, BEEF-vdW relaxation (7 atoms, 49 k-points, 3 steps): 2.0 min on 16 vCPUs (Intel Xeon).", "VASP, BEEF-vdW single point with its error ensemble, 3 runs: from 16 s (1 atom, 15×15×15 k-mesh) to 3.0 min (2 atoms, 1 k-point) on 16 vCPUs, summing to 4.2 min.", "Together these used 2.1 vCPU-hours."]}}